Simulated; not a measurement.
{"formula": "Mn2(PO4)Cl", "space_group": "Pna2_1", "property": "vacancy", "of": {"defect": "Cl vacancy", "charge": 0}, "method": {"name": "r²SCAN+U (U = 1.7 eV on Mn) supercell, relaxed in a fixed cell", "program": "dft", "known_error": ""}, "notes": ["It is in an antiferromagnetic supercell of 128 atoms that repeats every 12.7 Å.", "With a U, the energy of elemental Cl has a shift that is fitted to measured formation enthalpies.", "In the compound the chemical potential of Cl is at most its element's, and wherever it is lower, the vacancy costs less by as much.", "Only the neutral defect was calculated, though in a crystal with a gap a charged one may cost less.", "The remaining notes are on the crystal's structure and ground state.", "In our tests on oxides of divalent Mn or Ni, the gap in r²SCAN with a U was mostly too narrow, by up to 1.8 eV.", "r²SCAN+U can choose the wrong magnetic order, or give one to a crystal that really has none."], "values": {"formation_energy_with_its_atom_put_in_its_element_eV": 4.42, "element_as": "Cl₂'s fitted energy", "change_of_net_moment_muB": 1.0}, "structure": {"cell": {"a": 11.416, "b": 8.097, "c": 4.916}, "sites": [["Mn", "4a", 0.1201, 0.1043, 0], ["Mn", "4a", 0.1241, 0.6539, 0.0039], ["P", "4a", 0.1637, 0.878, 0.4544], ["O", "4a", 0.0444, 0.8756, 0.3015], ["O", "4a", 0.1494, 0.8782, 0.7645], ["O", "4a", 0.2258, 0.0358, 0.355], ["O", "4a", 0.2287, 0.7227, 0.3544], ["Cl", "4a", 0.066, 0.3788, 0.2637]], "relaxed_in": "r²SCAN+U (U = 1.7 eV on Mn)", "starting_structure": "a measured one from the Crystallography Open Database"}, "ground_state": {"method": "r²SCAN+U", "program": "dft", "energy_above_hull_meV_per_atom": 0, "magnetic_order": "antiferromagnetic"}, "notes_on_the_results": {"notes": ["Relaxing moves the nearest atoms: 3 Mn by between 0.20 Å inwards and 0.07 Å outwards.", "The crystal's gap in r²SCAN+U is 4.19 eV, and the vacancy leaves 1.0 electrons in it, about 2.7 eV above the valence band. Its empty levels lie down to about 0.1 eV under the conduction band.", "Taken as a simple anion's, the vacancy frees one electron. A U can hold it on single atoms, so relaxations were started with it on chosen atoms, and with none chosen. In the lowest, no single atom with a U takes up much of it. Of the three starts, one ended in that state. The start on 1 Mn at 2.5 Å ended with it on no single atom with a U, 0.10 eV higher. The start with none chosen ended with it on no single atom with a U, 0.10 eV higher. Other placements may be lower.", "A learned potential (PET-OMat) gave DFT its first guess, and found no other low minimum by pushing the atoms around this vacancy."]}, "run_times": {"this_property": ["The learned potential PET-OMat, relaxations of a supercell with a vacancy (127 atoms, 1 defect position): 2.4 min on 16 vCPUs (Intel Xeon).", "r²SCAN+U relaxation in a fixed cell, 4 runs (4 k-points, spin-polarised): from 2.4 min (127 atoms, 7 steps) to 6.3 min (127 atoms, 9 steps) on 16 vCPUs, summing to 16 min.", "r²SCAN+U single point (32 atoms, 16 k-points, spin-polarised): 52 s on 4 vCPUs (Intel Xeon).", "r²SCAN+U single point, 2 runs (spin-polarised): 63 s (32 atoms, 64 k-points) and 7.2 min (127 atoms, 16 k-points) on 16 vCPUs (Intel Xeon).", "Together these used 7.2 vCPU-hours.", "Its runs, timed or not, include those on the perfect crystal, but not any shared ones behind its element's energy."]}}